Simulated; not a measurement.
{"formula": "NaEu(CO3)2", "space_group": "Pmc2_1", "property": "refractive index and optical absorption", "method": {"name": "r²SCAN by independent particles, moved to HSE06's gap, without excitons, local fields, phonons or spin–orbit coupling", "program": "dft", "known_error": "We have no test on magnets, and in our tests on 54 other crystals with direct gaps over 1.2 eV, it missed the refractive index measured below the gap by 3% on average."}, "notes": ["Spin–orbit coupling, which is left out, splits a partly filled f shell, and may change the gap and this spectrum markedly.", "The onsets share the error of HSE06's gap. We have no test on trivalent europium, whose empty 4f level may set the gap, and in our tests on three chalcogenides of divalent europium, whose gaps start from 4f levels, HSE06 was 1 to 1.5 eV narrower than the measured gap.", "Coordinates of k are in the reciprocal axes of the conventional cell.", "The remaining notes are on the crystal's structure and ground state.", "r²SCAN puts Eu's filled 4f levels too high, which narrows the gap of a compound of divalent Eu or closes it, and its volume can be 5% too small. It also binds trivalent Eu too weakly, by about 0.6 eV for each Eu atom beyond its usual error, in our test against measurement.", "Beside the open 4f shell of trivalent Ce, Eu or Yb, the gap in r²SCAN usually opens at the 4f levels, and was 4 to 8 times too narrow in our tests on five oxides.", "r²SCAN can choose the wrong magnetic order, or give one to a crystal that really has none."], "caution": "Some of these results are doubtful; see the notes after them.", "values": {"refractive_index_at_long_wavelengths": 1.9, "electronic_permittivity": 3.6, "refractive_index_at_589_nm": 2.35, "refractive_index_at_589_nm_by_polarisation": {"along a": 2.53, "along b": 2.56, "along c": 1.89}, "birefringence_at_long_wavelengths": 0.348, "birefringence_at_589_nm": 0.669, "abbe_number": null, "onset_of_direct_absorption_at_1_per_μm_eV": 2.27, "onset_above_band_gap_eV": 0.08, "onset_of_direct_absorption_at_10_per_μm_eV": 2.27, "direct_absorption_at_589_nm_per_μm": 0, "efficiency_of_an_ideal_solar_cell_0.5_μm_thick_by_direct_absorption_percent": 16.5}, "structure": {"cell": {"a": 5.11, "b": 6.359, "c": 6.996}, "sites": [["Na", "2a", 0, 0.0288, 0], ["Eu", "2b", 0.5, 0.3643, 0.3057], ["C", "2a", 0, 0.4729, 0.9724], ["C", "2b", 0.5, 0.082, 0.7166], ["O", "2a", 0, 0.3466, 0.3923], ["O", "2b", 0.5, 0.2658, 0.6412], ["O", "4c", 0.2207, 0.3823, 0.0064], ["O", "4c", 0.2876, 0.0164, 0.2531]], "relaxed_in": "r²SCAN", "starting_structure": "a guess, made by putting other elements into another crystal's structure, and relaxing or resizing it with learned potentials"}, "ground_state": {"method": "r²SCAN", "program": "dft", "energy_above_hull_meV_per_atom": 0, "magnetic_order": "ferromagnetic"}, "notes_on_the_results": {"notes": ["Every transition is moved up by 1.81 eV, which makes the least direct gap 2.27 eV, as in HSE06. The band gap in HSE06 is 2.19 eV, and without phonons nothing is absorbed between the two.", "The transition across r²SCAN's least direct gap, at a point near k = (0.22, 0.38, 0), is weak: its Kane energy 2|p|²/m is 0.03 eV, as a mean over polarisations (0.08 along a, 0.00 along b and 0.00 along c). No transition at that point up to 3.0 eV higher has a mean Kane energy of 1 eV. But absorption is strong just above that gap, so the transition across the least direct gap doesn't describe the edge.", "The polarisations' onsets lie close together: their spread, from where one reaches 1 per μm to where all do, is 0.02 eV.", "Up to 9 eV, the mean ε₂, smoothed by 0.1 eV, has peaks of 4.5 at 2.4 eV, 4.2 at 2.8 eV and 0.37 at 4.5 eV.", "The mean index doesn't rise from 656 nm to 486, where it is 2.15 and 1.45, so it has no Abbe number.", "Sunlight (AM1.5G) offers 10.8 mA/cm² above the band gap of 2.19 eV, of which a film 500 nm thick on a mirror, with no reflection at its front, absorbs 9.5 by direct transitions. With only the radiative loss of a perfect absorber with that gap, a film's efficiency would be 16.5%. That is as uncertain as the absorption near the edge.", "The shift exceeds the gap that it corrects, so the strength of the absorption near the edge is uncertain. Where that absorption is strong, the index is uncertain too, even at long wavelengths. In a magnet one shift for all transitions is crude, and those within an ion's own shell, which colour many such crystals, are missing. Local fields, which are strong in a molecule or a molecular ion, would lower the index most along its bonds, and can halve the birefringence, though they hardly changed a carbonate's. r²SCAN misplaces the f levels of Eu, so the transitions from or to them are unreliable.", "The remaining notes are on the crystal's structure and ground state.", "Its Eu has a moment of about 6 μB, which marks it as trivalent, or nearly so. The real trivalent ion has no moment in its ground state, since its orbital moment, which is left out here, cancels its spin. r²SCAN also puts its one empty majority-spin 4f level at or just above the Fermi level, which closes any real gap or makes it far too narrow."]}, "run_times": {"this_property": ["HSE06 single point with band energies (20 atoms, 36 k-points, bands at 8 k-points, spin-polarised): 36 s on 16 vCPUs (AMD EPYC).", "r²SCAN single point with independent-particle optics (20 atoms, 160 k-points, 80-point k-mesh for the optics, 153 bands, k·p interpolation between the k-points, spin-polarised): 1.7 min on 16 vCPUs (Intel Xeon).", "r²SCAN single point with independent-particle optics (20 atoms, 160 k-points, 1 k-point for the optics, 47 empty bands, spin-polarised): 39 s on 16 vCPUs (AMD EPYC).", "Together these used 47 vCPU-minutes."]}}